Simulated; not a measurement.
{"formula": "HfTaV4", "space_group": "F-43m", "property": "relaxed structure and formation energy", "method": {"name": "r²SCAN", "program": "dft", "known_error": "On magnetic metals in our tests, it missed measured formation enthalpies by 0.08 eV per atom and volumes by 2% on average. Its competing phases and elements may have used any of our builds. Put on one zero, their energies agreed within 0.13 meV per atom in nine of ten, but about one magnetic run in fifty ended in another state."}, "notes": ["A learned potential took the relaxation's first steps, and DFT finished it. No distortion of lower symmetry was looked for, except any that an order of spins or orbitals brings, so the crystal may be unstable against one.", "The values with spin–orbit coupling rest on a further run, with no atom moved and the spins started along c. All the others leave it out.", "The hull is built from a list of measured and predicted phases of these elements, in the same method. Most of those were relaxed by a learned potential and then loosely by DFT, which in a few left the potential's cell as it was.", "In our tests the cohesive energies of 22 transition metals missed by 0.4 eV per atom on average, and a compound carries its elements' errors in proportion.", "The states at the Fermi level are averaged over about 0.1 eV.", "The formation energy is relative to hcp Hf, bcc Ta and bcc V.", "Our list of phases has no other structure of this formula, so none was compared.", "The relaxed crystal is itself among the listed phases, one from the Materials Project."], "caution": "Some of these results are doubtful; see the notes after them.", "structure": {"cell": {"a": 7.2}, "sites": [["Hf", "4a", 0, 0, 0], ["Ta", "4c", 0.25, 0.25, 0.25], ["V", "16e", 0.625, 0.625, 0.625]], "relaxed_in": "r²SCAN", "before_relaxation": {"source": "a calculated one from the Materials Project", "space_group": "F-43m", "cell": {"a": 7.216}, "sites": [["Hf", "4a", 0, 0, 0], ["Ta", "4c", 0.25, 0.25, 0.25], ["V", "16e", 0.6251, 0.6251, 0.6251]]}}, "values": {"formation_energy_eV_per_atom": -0.02, "energy_above_hull_meV_per_atom": 48, "cohesive_energy_eV_per_atom": 5.52, "band_gap_eV": 0.0, "states_at_fermi_level_per_eV_per_atom": 1.48, "unenhanced_sommerfeld_coefficient_mJ_per_K2_per_mol_of_atoms": 3.49, "density_g_per_cm3": 10.02, "volume_Å3_per_atom": 15.55, "magnetic_order": "ferromagnetic", "kind_of_order_is_decided_in_this_method": false, "net_moment_μB_per_formula_unit": 1.9, "formation_energy_with_spin_orbit_eV_per_atom": -0.029, "band_gap_with_spin_orbit_eV": 0.0, "states_at_fermi_level_with_spin_orbit_per_eV_per_atom": 1.59, "dimensions_of_bonding": 3, "is_polar": false, "nearest_neighbours_Å": {"V–V": 2.55, "Ta–V": 2.98, "Hf–V": 2.99}, "neighbours": {"Hf": "12 V at 2.99 Å and 4 Ta at 3.12 Å", "Ta": "12 V at 2.98 Å and 4 Hf at 3.12 Å", "V": "6 V at 2.55 Å, 3 Ta at 2.98 Å and 3 Hf at 2.99 Å [icosahedron]"}, "lowest_mixture_of_other_formulas": [{"formula": "TaV2", "space_group": "P6_3/mmc", "share_of_atoms": 0.5, "formation_energy_eV_per_atom": -0.136, "structure_is_by_analogy": true}, {"formula": "V", "share_of_atoms": 0.333}, {"formula": "Hf", "share_of_atoms": 0.167}], "energy_above_that_mixture_meV_per_atom": 48}, "notes_on_the_results": {"notes": ["The TaV₂ in the mixture lies 15 meV per atom below a measured form, which is in space group Fd-3m (COD 1527465).", "The magnetic order is undecided, since the lowest states are too close to rank with confidence. DFT often gives a metal weak moments that the real one lacks, so this one's may not be real."]}, "run_times": {"relaxation_and_ground_state": ["r²SCAN single point, 10 runs: from 4 s (6 atoms, 7×7×7 k-mesh, light settings) to 1.7 min (6 atoms, 1,024 k-points, spin-polarised) on 4 vCPUs, summing to 3.9 min.", "r²SCAN single point, 4 runs (spin-polarised, light settings): from 5 s (6 atoms, 7×7×7 k-mesh) to 16 s (12 atoms, 216 k-points) on 16 vCPUs (AMD EPYC), summing to 47 s.", "r²SCAN relaxation, 2 runs (6 atoms, spin-polarised): 6 s (432 k-points, 4 steps) and 5.1 min (1,024 k-points, 12 steps) on 16 vCPUs.", "r²SCAN relaxation, 2 runs (6 atoms): 17 s (432 k-points, 4 steps) and 7.5 min (1,024 k-points, spin-polarised, 9 steps) on 4 vCPUs (Intel Xeon 6975P-C).", "r²SCAN single point with band energies (6 atoms, 1,024 k-points, bands at 96 k-points, spin-polarised): 31 s on 4 vCPUs (AMD EPYC).", "r²SCAN single point with density of states (6 atoms, 6×6×6 k-mesh, 12×12×12 k-mesh for the density of states, spin-polarised): 19 s on 4 vCPUs (Intel Xeon 6975P-C).", "r²SCAN+SOC single point with density of states (6 atoms, 6×6×6 k-mesh, 12×12×12 k-mesh for the density of states): 86 s on 4 vCPUs (Intel Xeon 6975P-C).", "Together these used 2.5 vCPU-hours."]}}